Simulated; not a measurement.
{"formula": "LaRhIn", "space_group": "P-62m", "property": "shifts of the vibrations at Γ with pressure", "method": {"name": "harmonic modes at Γ, from force constants by perturbation theory in r²SCAN, in cells with 2% less and more volume, with the shape and atoms relaxed", "program": "The DFT code, with our own scripts for the modes and their slopes", "known_error": "In our only test on a metal, Sb, the slope was nearly twice the measured one, while in 14 insulators without moments, half of 62 measured slopes, all under 10 cm⁻¹ per GPa, were met within 0.4."}, "notes": ["A Grüneisen parameter is −d ln ν/d ln V, and a slope is that times the frequency over the bulk modulus, both at zero pressure and 0 K.", "In our tests, two codes' Grüneisen parameters differed by up to 0.15 for lines above 170 cm⁻¹, and mostly by up to 0.4 for those from 90 to 150, and none under 90 was compared. For a line near 90 cm⁻¹ that pressure softens fast, they were −5.9 and −4.4.", "In our tests on 20 non-magnetic metals in r²SCAN, 1.5 times the k-points along each axis changed the highest line's Grüneisen parameter by 3% or less in 18, and by 10 and 14% in the other two.", "The k-points can move a metal's low modes far: in our tests a denser mesh raised one by half in one metal, and made a large imaginary one real in another.", "The remaining notes are on the crystal's structure and ground state.", "A real form can lie above another if it is made at high pressure or temperature. DFT can also misrank two forms, as r²SCAN puts rutile above anatase, and hcp Co above bcc."], "caution": "Some of these results are doubtful; see the notes after them.", "structure": {"cell": {"a": 7.655, "c": 4.123}, "sites": [["La", "3f", 0.4144, 0, 0], ["Rh", "1a", 0, 0, 0], ["Rh", "2d", "1/3", "2/3", 0.5], ["In", "3g", 0.7556, 0, 0.5]], "relaxed_in": "r²SCAN", "starting_structure": "a calculated one from the Materials Project"}, "values": {"highest_mode_slope_cm-1_per_GPa": 4.3, "highest_mode_gruneisen_parameter": 2.3, "least_gruneisen_parameter_of_modes_from_50_cm-1": 1.5, "modes": [{"frequency_cm-1": 65, "symmetry": "E′", "allowed_in": "Raman and infrared", "gruneisen_parameter": 2.1, "slope_cm-1_per_GPa": 1.5, "kinetic_energy_and_motion": "Rh 49%, La 30%, In 21%"}, {"frequency_cm-1": 67, "symmetry": "A1″", "allowed_in": "neither Raman nor infrared", "gruneisen_parameter": 2.1, "slope_cm-1_per_GPa": 1.6, "kinetic_energy_and_motion": "Rh 100%"}, {"frequency_cm-1": 76, "symmetry": "A2′", "allowed_in": "neither Raman nor infrared", "gruneisen_parameter": 1.7, "slope_cm-1_per_GPa": 1.4, "kinetic_energy_and_motion": "In 74%, La 26%"}, {"frequency_cm-1": 78, "symmetry": "A2″", "allowed_in": "infrared", "gruneisen_parameter": 2.7, "slope_cm-1_per_GPa": 2.4, "kinetic_energy_and_motion": "Rh 84%"}, {"frequency_cm-1": 78, "symmetry": "E′", "allowed_in": "Raman and infrared", "gruneisen_parameter": 3.3, "slope_cm-1_per_GPa": 2.9, "kinetic_energy_and_motion": "Rh 69%, La 26%"}, {"frequency_cm-1": 84, "symmetry": "E′", "allowed_in": "Raman and infrared", "gruneisen_parameter": 2.3, "slope_cm-1_per_GPa": 2.1, "kinetic_energy_and_motion": "La 42%, Rh 37%, In 21%"}, {"frequency_cm-1": 85, "symmetry": "A1′", "allowed_in": "Raman", "gruneisen_parameter": 2.0, "slope_cm-1_per_GPa": 1.8, "kinetic_energy_and_motion": "La 76%, In 24%"}, {"frequency_cm-1": 88, "symmetry": "E″", "allowed_in": "Raman", "gruneisen_parameter": 2.0, "slope_cm-1_per_GPa": 1.9, "kinetic_energy_and_motion": "La 96%"}, {"frequency_cm-1": 95, "symmetry": "E′", "allowed_in": "Raman and infrared", "gruneisen_parameter": 3.4, "slope_cm-1_per_GPa": 3.6, "kinetic_energy_and_motion": "Rh 77%"}, {"frequency_cm-1": 112, "symmetry": "A2″", "allowed_in": "infrared", "gruneisen_parameter": 1.8, "slope_cm-1_per_GPa": 2.3, "kinetic_energy_and_motion": "La 50%, Rh 28%, In 22%"}, {"frequency_cm-1": 117, "symmetry": "E″", "allowed_in": "Raman", "gruneisen_parameter": 1.8, "slope_cm-1_per_GPa": 2.4, "kinetic_energy_and_motion": "In 96%"}, {"frequency_cm-1": 130, "symmetry": "E′", "allowed_in": "Raman and infrared", "gruneisen_parameter": 2.2, "slope_cm-1_per_GPa": 3.2, "kinetic_energy_and_motion": "In 63%, La 22%, Rh 16%"}, {"frequency_cm-1": 139, "symmetry": "E′", "allowed_in": "Raman and infrared", "gruneisen_parameter": 1.9, "slope_cm-1_per_GPa": 2.9, "kinetic_energy_and_motion": "In 50%, La 28%, Rh 23%"}, {"frequency_cm-1": 141, "symmetry": "A2′", "allowed_in": "neither Raman nor infrared", "gruneisen_parameter": 1.5, "slope_cm-1_per_GPa": 2.4, "kinetic_energy_and_motion": "La 74%, In 26%"}, {"frequency_cm-1": 156, "symmetry": "A1′", "allowed_in": "Raman", "gruneisen_parameter": 1.8, "slope_cm-1_per_GPa": 3.0, "kinetic_energy_and_motion": "In 76%, La 24%"}, {"frequency_cm-1": 169, "symmetry": "A2″", "allowed_in": "infrared", "gruneisen_parameter": 2.3, "slope_cm-1_per_GPa": 4.3, "kinetic_energy_and_motion": "Rh 59%, In 38%"}], "bulk_modulus_GPa": 90, "percent_change_of_axes_for_1_percent_of_volume": {"a": 0.37, "c": 0.26}}, "ground_state": {"method": "r²SCAN", "program": "dft", "energy_above_hull_meV_per_atom": 14, "magnetic_order": "none"}, "notes_on_the_results": {"notes": ["If it's really a metal, free electrons largely hide the infrared lines.", "A separate calculation of its harmonic spectrum, by frozen waves, found no imaginary mode at its own wavevectors.", "The remaining notes are on the crystal's structure and ground state.", "The crystal lies 14 meV per atom above another structure of this formula, one built by analogy with a form of LuRhIn, in space group Pnma."]}, "run_times": {"this_property": ["r²SCAN relaxation in a fixed cell, 7 runs (9 atoms, 588 k-points): from 12 s (1 step) to 18 s (3 steps) on 16 vCPUs (AMD EPYC), summing to 1.7 min.", "r²SCAN DFPT Γ-point phonons with their ground state, 3 runs (9 atoms, 588 k-points): 16 to 18 min each on 16 vCPUs (AMD EPYC), summing to 50 min.", "Together these used 14 vCPU-hours."]}}